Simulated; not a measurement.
{"formula": "RaGa2I6", "space_group": "R3", "property": "relaxed structure and formation energy", "method": {"name": "r²SCAN+rVV10", "program": "our DFT code", "known_error": "On layered crystals in our tests, it missed measured formation enthalpies by 0.08 eV per atom and volumes by 1.9% on average."}, "notes": ["A learned potential took the relaxation's first steps, and DFT finished it. No distortion of lower symmetry was looked for, except any that an order of spins or orbitals brings, so the crystal may be unstable against one.", "The values with spin–orbit coupling rest on a further run, with no atom moved. All the others leave it out. In our tests on six compounds, our DFT code and VASP differed by 0.01 eV per atom on average in the coupling's effect on the formation energy.", "The hull is built from a list of measured and predicted phases of these elements, in the same method. Most of those were relaxed by a learned potential and then loosely by DFT, which in a few left the potential's cell as it was.", "A label such as Ga1 counts that element's sites, in the structure's order.", "The formation energy is relative to bcc Ra, α-Ga and solid I₂.", "Our list of phases has no other structure of this formula, so none was compared.", "Nearly all the compounds of Ra from which the hull is built are copies of like elements' compounds, so a missing competing phase is likelier than usual.", "Radium has no stable isotope, so this crystal is radioactive.", "The gap of a halide in r²SCAN+rVV10 is typically 25 to 35% too narrow, by our tests.", "With spin–orbit coupling a gap in r²SCAN+rVV10 is usually too narrow, so it needn't be nearer the real one than the gap without."], "values": {"formation_energy_eV_per_atom": -1.007, "energy_above_hull_meV_per_atom": 13, "cohesive_energy_eV_per_atom": 2.84, "band_gap_eV": 2.95, "gap_is_direct": false, "least_direct_gap_eV": 3.02, "density_g_per_cm3": 4.68, "volume_Å3_per_atom": 44.44, "magnetic_order": "none", "formation_energy_with_spin_orbit_eV_per_atom": -0.993, "band_gap_with_spin_orbit_eV": 2.84, "least_direct_gap_with_spin_orbit_eV": 2.92, "dimensions_of_bonding": 2, "is_polar": true, "nearest_neighbours_Å": {"Ga–Ga": 2.41, "Ga–I": 2.61, "Ra–I": 3.56}, "neighbours": {"Ra": "6 I at 3.56 Å [RaI₆ octahedron, angles 84 to 95°]", "Ga1": "1 Ga at 2.41 Å and 3 I at 2.61 Å [GaI₃, with angles of 107°]", "Ga2": "1 Ga at 2.41 Å and 3 I at 2.61 Å [GaI₃, with angles of 107°]", "I1": "1 Ga at 2.61 Å and 1 Ra at 3.56 Å", "I2": "1 Ga at 2.61 Å and 1 Ra at 3.56 Å"}, "lowest_mixture_of_other_formulas": [{"formula": "GaI2", "space_group": "C2/m", "share_of_atoms": 0.667, "formation_energy_eV_per_atom": -0.499, "structure_is_by_analogy": true}, {"formula": "RaI2", "space_group": "Pnma", "share_of_atoms": 0.333, "formation_energy_eV_per_atom": -2.064, "structure_is_by_analogy": true}], "energy_above_that_mixture_meV_per_atom": 13}, "structure": {"cell": {"a": 7.68, "c": 23.49}, "sites": [["Ra", "3a", 0, 0, 0], ["Ga", "3a", 0, 0, 0.2793], ["Ga", "3a", 0, 0, 0.3821], ["I", "9b", 0.0003, 0.3719, 0.0904], ["I", "9b", 0.009, 0.6471, 0.9038]], "relaxed_in": "r²SCAN+rVV10", "before_relaxation": {"source": "a guess, made by putting other elements into another crystal's structure, with its cell estimated from like compounds, by learned potentials and a fit to DFT's volumes", "space_group": "R3", "cell": {"a": 7.693, "c": 24.625}, "sites": [["Ra", "3a", 0, 0, 0], ["Ga", "3a", 0, 0, 0.2835], ["Ga", "3a", 0, 0, 0.3822], ["I", "9b", 0.007, 0.3642, 0.0909], ["I", "9b", 0.0089, 0.6467, 0.9079]]}}, "notes_on_the_results": {"notes": ["Through its 6 I, Ra shares corners with 6 Ga. Through its 3 I, each Ga shares corners with 3 Ra.", "The strongest bonds, judged by their lengths, form layers, and the shortest contact between those is I–I at 4.21 Å.", "The GaI₂ in the mixture lies 15 meV per atom below a measured form, which is in space group R3c (COD 1537330).", "The relaxed crystal is itself among the listed phases, one built by analogy with a form of BaGa₂I₆.", "No moments survive from a start with parallel spins.", "The band gap is indirect, from the zone-boundary point k = (0, 0.5, 1) to a point near k = (0.66, −0.32, 0.38). At their nearest, the two edges' k-points lie 0.29 Å⁻¹ apart. The least direct gap lies at a point near k = (0.22, 0.4, 0.94). Here k is in the reciprocal axes of the conventional cell."]}, "run_times": {"relaxation_and_ground_state": ["The learned potential PET-MAD, first guess at the structure, which DFT may not use (9 atoms): 9 s on 4 vCPUs (AMD EPYC).", "Our DFT code, r²SCAN+rVV10 single point, 2 runs (9 atoms): 98 s (16 k-points) and 3.4 min (25 k-points, spin-polarised) on 4 vCPUs (Intel Xeon).", "Our DFT code, r²SCAN+rVV10 relaxation (9 atoms, 25 k-points, 9 steps): 11 min on 4 vCPUs (Intel Xeon).", "Our DFT code, r²SCAN+rVV10 relaxation (9 atoms, 100 k-points, 2 steps): 69 s on 16 vCPUs (Intel Xeon).", "Our DFT code, r²SCAN+rVV10 single point with band energies, 2 runs (9 atoms, 25 k-points): 42 s (bands at 61 k-points) and 59 s (bands at 51 k-points) on 16 vCPUs (Intel Xeon).", "Our DFT code, r²SCAN+rVV10 single point with band energies (9 atoms, 25 k-points, bands at 30 k-points): 2.5 min on 4 vCPUs (Intel Xeon).", "Our DFT code, r²SCAN+rVV10+SOC single point with band energies, 2 runs (9 atoms, 16 k-points): 84 s (bands at 11 k-points) and 11 min (with a search for the band edges over many further k-points) on 16 vCPUs (Intel Xeon).", "Together these used 5.4 vCPU-hours."]}}